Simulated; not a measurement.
{"formula": "Pd9CuAl2", "space_group": "P4/mmm", "property": "orbital make-up of the electronic states", "method": {"name": "r²SCAN, with Löwdin's projections of the states", "program": "our DFT code", "known_error": "In our tests on 61 crystals, our DFT code and VASP agreed within 0.05 eV on a centre and 1 point on a share nine times in ten, but another choice of orbitals often changes a share by 10 to 60% of itself, and typically moves a centre by 0.1 eV, or by 0.3 for an early metal's d and 0.7 for a metal's p."}, "notes": ["Our DFT code projects the states on free atoms' orbitals, made orthogonal by Löwdin's method, and our own script averages over energy, so counts and shares are approximate.", "A shell's centre is the mean energy of the middle 80% of its filled states, over all its element's atoms, and its marks are the means around their 10% and 90% points. Its count includes its share of the bonds, so a formally empty shell has one too.", "Energies are from the Fermi level, and states are counted down to −12 eV, or −17 for Al 3p. A shell may have gaps between its marks, so its centre is a mean and needn't be a level. Weight in a distant band can pull a mark far out, and the centre too.", "Densities of states are of both spins, and are converged to about 5%, except beside narrow peaks and in dips. Those at the Fermi level are averaged over about 0.1 eV, so beside a steep edge they take in its tail.", "The rest of the states lies in shells that aren't named, such as most elements' outer s, or in no orbital, as between the atoms. Most metals' empty p shells aren't projected on, so their neighbours' counts and shares take in part of that weight."], "structure": {"cell": {"a": 3.874, "c": 11.506}, "sites": [["Pd", "1a", 0, 0, 0], ["Pd", "2e", 0, 0.5, 0.5], ["Pd", "2g", 0, 0, 0.3331], ["Pd", "4i", 0, 0.5, 0.1666], ["Cu", "1c", 0.5, 0.5, 0], ["Al", "2h", 0.5, 0.5, 0.3312]], "relaxed_in": "r²SCAN", "starting_structure": "a calculated one from the Alexandria database"}, "values": {"filled_shells": {"Pd 4d": {"electrons_per_atom": 9.3, "centre_eV": -2.82, "lower_mark_eV": -4.8, "upper_mark_eV": -0.8}, "Cu 3d": {"electrons_per_atom": 9.7, "centre_eV": -2.25, "lower_mark_eV": -3.8, "upper_mark_eV": -1.0}, "Al 3p": {"electrons_per_atom": 1.9, "centre_eV": -3.97, "lower_mark_eV": -5.9, "upper_mark_eV": -1.3}}, "states_at_the_fermi_level_per_eV_per_atom": 0.9, "mean_states_per_eV_per_atom_in_ranges_from_the_fermi_level": {"−1.5 to 0 eV": 1.31, "−0.3 to 0 eV": 0.97, "0 to 0.3 eV": 0.68, "0 to 1.5 eV": 0.31}, "shares_at_the_fermi_level_percent": {"Pd 4d": 78, "Cu 3d": 3, "Al 3p": 3, "the rest": 16}, "states_at_the_fermi_level_per_eV_per_atom_of_its_element": {"Pd 4d": 0.94, "Cu 3d": 0.34, "Al 3p": 0.16}}, "ground_state": {"method": "r²SCAN", "program": "our DFT code", "energy_above_hull_meV_per_atom": 63, "magnetic_order": "none"}, "notes_on_the_results": {"notes": ["Within 1.5 eV of the Fermi level the density of states, per eV and atom and averaged over about 0.1 eV, is highest (2.01) at the lower end of that range. Within 1.5 eV of the Fermi level it is lowest (0.18) at +0.95 eV."]}, "run_times": {"this_property": ["Our DFT code, r²SCAN single point with density of states (12 atoms, 243 k-points, 1,734-point k-mesh for the density of states): 41 s on 16 vCPUs (Intel Xeon)."]}}